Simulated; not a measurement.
{"formula": "Ba3CaSe4", "space_group": "Cmmm", "property": "Seebeck coefficient against doping and temperature", "of": {"carriers": "electrons"}, "method": {"name": "Boltzmann equation at a constant relaxation time, on r²SCAN's bands with spin–orbit coupling and without rVV10", "program": "The DFT code and BoltzTraP2 26.3.1", "known_error": "In our only tests with gaps over 1 eV in r²SCAN, on three oxides and TiCoSb, whose gaps reach 2.2 eV, it fell short of all 14 measured coefficients, typically by a third."}, "notes": ["BoltzTraP2 interpolated the bands from 259 k-points that symmetry leaves distinct, and misses further points near the edges by about 1 meV.", "Each mass is that of one parabolic band with as many electrons and the same conductivity or Seebeck coefficient.", "The values without an axis are for grains of all orientations side by side.", "While one sign of carrier conducts, the coefficient depends on how the relaxation time changes with energy, and not on its length. The second set of values has scattering in proportion to the density of states, which in doped crystals missed measurements by more, nearly always falling short, and sometimes had the wrong sign.", "The highest power factor is sought among the dopings of 10¹⁷ to 10²¹ per cm³ that give the coefficient the carriers' own sign, and leave the Fermi level within 0.5 eV of the gap.", "Doping only moves the Fermi level in the static crystal's bands, which is crude at 10²¹ per cm³. Phonon drag and polarons are left out, and whether the crystal can be so doped or so heated isn't calculated.", "The remaining notes are on the crystal's structure and ground state.", "The gap in r²SCAN+rVV10 is typically 20 to 30% too narrow, by our tests."], "values": {"net_doping_per_cm3": [1e+18, 1e+19, 1e+20, 1e+21], "seebeck_coefficient_microvolt_per_K": {"300 K": [-469, -280, -124, -33], "600 K": [-582, -385, -200, -64], "900 K": [-640, -442, -250, -93]}, "seebeck_coefficient_with_scattering_by_density_of_states_microvolt_per_K": {"300 K": [-366, -187, -79, -19], "600 K": [-499, -306, -144, -40], "900 K": [-570, -374, -193, -60]}, "seebeck_coefficient_by_axis_microvolt_per_K": {"a": {"300 K": [-479, -288, -127, -33], "600 K": [-586, -390, -203, -64], "900 K": [-643, -445, -252, -92]}, "b": {"300 K": [-455, -268, -120, -32], "600 K": [-574, -378, -196, -64], "900 K": [-635, -438, -247, -92]}, "c": {"300 K": [-477, -287, -127, -33], "600 K": [-586, -389, -203, -65], "900 K": [-643, -445, -253, -93]}}, "conductivity_over_relaxation_time_1e18_per_ohm_m_s": {"300 K": [0.061, 0.61, 6.1, 59], "600 K": [0.061, 0.61, 6.1, 58], "900 K": [0.06, 0.6, 6.0, 58]}, "conductivity_over_relaxation_time_by_axis_1e18_per_ohm_m_s": {"a": {"300 K": [0.055, 0.56, 5.9, 58], "600 K": [0.058, 0.58, 5.9, 58], "900 K": [0.058, 0.58, 5.9, 57]}, "b": {"300 K": [0.073, 0.72, 6.6, 60], "600 K": [0.067, 0.66, 6.5, 59], "900 K": [0.064, 0.64, 6.3, 59]}, "c": {"300 K": [0.056, 0.56, 5.8, 58], "600 K": [0.058, 0.58, 5.9, 58], "900 K": [0.058, 0.58, 5.8, 57]}}, "fermi_level_above_the_conduction_band_bottom_eV": {"300 K": [-0.06, 0.0, 0.1, 0.36], "600 K": [-0.2, -0.08, 0.07, 0.36], "900 K": [-0.36, -0.18, 0.02, 0.35]}, "conductivity_mass_in_electron_masses": {"300 K": [0.46, 0.46, 0.46, 0.48], "600 K": [0.46, 0.46, 0.46, 0.48], "900 K": [0.47, 0.47, 0.47, 0.49]}, "seebeck_mass_in_electron_masses": {"300 K": [0.83, 0.87, 1.0, 1.1], "600 K": [0.99, 1.0, 1.0, 1.1], "900 K": [1.0, 1.0, 1.1, 1.1]}, "highest_power_factor_over_relaxation_time_1e10_W_per_m_K2_s": {"300 K": 9.5, "600 K": 28, "900 K": 52}, "doping_at_that_power_factor_per_cm3": {"300 K": 1e+20, "600 K": 3e+20, "900 K": 5e+20}, "seebeck_coefficient_at_that_power_factor_microvolt_per_K": {"300 K": -109, "600 K": -126, "900 K": -130}, "gap_of_these_bands_eV": 2.14}, "structure": {"cell": {"a": 9.125, "b": 12.893, "c": 4.561}, "sites": [["Ba", "2a", 0, 0, 0], ["Ba", "4f", 0.25, 0.25, 0.5], ["Ca", "2b", 0.5, 0, 0], ["Se", "4h", 0.2667, 0, 0.5], ["Se", "4i", 0, 0.2593, 0]], "relaxed_in": "r²SCAN+rVV10", "starting_structure": "a calculated one from the Alexandria database"}, "ground_state": {"method": "r²SCAN+rVV10", "program": "dft", "energy_above_hull_meV_per_atom": 47, "magnetic_order": "none"}, "notes_on_the_results": {"notes": ["The bands have a gap of 2.14 eV, against a gap of 2.28 eV without spin–orbit coupling.", "Within 0.3 eV of their bottom, the conduction bands have minima at the zone-boundary point k = (0, 1, 0.5) (one valley), at Γ (one valley, 0.03 eV higher) and at the zone-boundary point k = (0, 1, 0.5) (one valley, 0.07 eV higher). Here k is in the reciprocal axes of the conventional cell. Valleys with a barrier of under 15 meV between them count as one."]}, "run_times": {"this_property": ["r²SCAN single point, 2 runs (8 atoms): 4 s (32 k-points) and 8 s (128 k-points) on 4 vCPUs (AMD EPYC).", "r²SCAN single point with band energies, 2 runs (8 atoms, 32 k-points): 9 s (bands at 15 k-points) and 22 s (bands at 63 k-points) on 4 vCPUs (AMD EPYC).", "r²SCAN+SOC single point with band energies, 3 runs (8 atoms, 32 k-points): from 18 s (bands at 33 k-points) to 67 s (bands at 140 k-points) on 16 vCPUs (Intel Xeon), summing to 1.9 min.", "BoltzTraP2, band interpolation and Boltzmann transport (8 atoms, 11 bands, 259 irreducible k-points): 5 s on 4 vCPUs (AMD EPYC).", "BoltzTraP2, band interpolation and search for valleys (8 atoms, 11 bands, 259 irreducible k-points): 3 s on 4 vCPUs (AMD EPYC).", "Together these used 34 vCPU-minutes."]}}